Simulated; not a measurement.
{"formula": "SrRuGe3", "space_group": "P6_3/mmc", "property": "orbital make-up of the electronic states", "method": {"name": "r²SCAN, with Löwdin's projections of the states", "program": "our DFT code", "known_error": "In our tests on 61 crystals, our DFT code and VASP agreed within 0.05 eV on a centre and 1 point on a share nine times in ten, but another choice of orbitals often changes a share by 10 to 60% of itself, and typically moves a centre by 0.1 eV, or by 0.3 for an early metal's d and 0.7 for a metal's p."}, "notes": ["Our DFT code projects the states on free atoms' orbitals, made orthogonal by Löwdin's method, and our own script averages over energy, so counts and shares are approximate.", "A shell's centre is the mean energy of the middle 80% of its filled states, over all its element's atoms, and its marks are the means around their 10% and 90% points. Its count includes its share of the bonds, so a formally empty shell has one too.", "Energies are from the Fermi level, and states are counted down to −12 eV, or −17 for Ge 4s and Ge 4p. A shell may have gaps between its marks, so its centre is a mean and needn't be a level. Weight in a distant band can pull a mark far out, and the centre too.", "Densities of states are of both spins, and are converged to about 5%, except beside narrow peaks and in dips. Those at the Fermi level are averaged over about 0.1 eV, so beside a steep edge they take in its tail.", "The rest of the states lies in shells that aren't named, such as most elements' outer s, or in no orbital, as between the atoms. Most metals' empty p shells aren't projected on, so their neighbours' counts and shares take in part of that weight.", "The empty d shell of Sr is projected on for the shares, and not for the counts.", "The d shell of Sr is wide enough to take in part of the neighbours' states, so its weight at the Fermi level can be too high."], "values": {"filled_shells": {"Ru 4d": {"electrons_per_atom": 7.5, "centre_eV": -2.28, "lower_mark_eV": -4.9, "upper_mark_eV": -0.5}, "Ge 4s": {"electrons_per_atom": 1.5, "centre_eV": -8.53, "lower_mark_eV": -10.8, "upper_mark_eV": -4.9}, "Ge 4p": {"electrons_per_atom": 2.9, "centre_eV": -2.84, "lower_mark_eV": -6.9, "upper_mark_eV": -0.6}}, "states_at_the_fermi_level_per_eV_per_atom": 0.17, "mean_states_per_eV_per_atom_in_ranges_from_the_fermi_level": {"−1.5 to 0 eV": 0.64, "−0.3 to 0 eV": 0.6, "0 to 0.3 eV": 0.069, "0 to 1.5 eV": 0.26}, "shares_at_the_fermi_level_percent": {"Ge 4p": 45, "Ru 4d": 41, "Sr 4d": 8, "Ge 4s": 3, "the rest": 3}, "states_at_the_fermi_level_per_eV_per_atom_of_its_element": {"Sr 4d": 0.065, "Ru 4d": 0.34, "Ge 4s": 0.007, "Ge 4p": 0.13}}, "structure": {"cell": {"a": 6.159, "c": 5.903}, "sites": [["Sr", "2c", "1/3", "2/3", 0.25], ["Ru", "2a", 0, 0, 0], ["Ge", "6h", 0.8074, 0.6148, 0.25]], "relaxed_in": "r²SCAN", "starting_structure": "a calculated one from the Alexandria database"}, "ground_state": {"method": "r²SCAN", "program": "our DFT code", "energy_above_hull_meV_per_atom": 59, "magnetic_order": "none"}, "notes_on_the_results": {"notes": ["Within 1.5 eV of the Fermi level the density of states, per eV and atom and averaged over about 0.1 eV, is highest (0.95) at −0.75 eV. It stays above half of that from −1.08 to −0.12 eV. Within 1.5 eV of the Fermi level it is lowest (0.058) at +0.20 eV."]}, "run_times": {"this_property": ["Our DFT code, r²SCAN single point with density of states, 2 runs (10 atoms, 294 k-points, 1,584-point k-mesh for the density of states): 9 to 29 s each on 16 vCPUs.", "Of these, the runs added for the analysis of the shells (methods run: r²SCAN) used 7.7 vCPU-minutes.", "Of these, the runs added for the analysis of the Fermi level (methods run: r²SCAN) used 2.4 vCPU-minutes.", "A calculation may also rest on runs that weren't added for it."]}}